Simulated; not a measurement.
{"formula": "Zn7Al6", "space_group": "R-3m", "property": "relaxed structure and formation energy", "method": {"name": "r²SCAN", "program": "dft", "known_error": "On alloys and other crystals with few anions or none in our tests, it missed measured formation enthalpies by 0.05 eV per atom and volumes by 1.5% on average. Its competing phases and elements may have used any of our builds. Put on one zero, their energies agreed within 0.13 meV per atom in nine of ten, but about one magnetic run in fifty ended in another state."}, "notes": ["The hull is built from a list of measured and predicted phases of these elements, in the same method. Most of those were relaxed by a learned potential and then loosely by DFT, which in a few left the potential's cell as it was.", "The states at the Fermi level are averaged over about 0.1 eV.", "A label such as Zn1 counts that element's sites, in the structure's order.", "The formation energy is relative to hcp Zn and fcc Al.", "Our list of phases has no other structure of this formula, so none was compared."], "values": {"formation_energy_eV_per_atom": 0.088, "energy_above_hull_meV_per_atom": 88, "cohesive_energy_eV_per_atom": 2.36, "band_gap_eV": 0.0, "states_at_fermi_level_per_eV_per_atom": 0.32, "unenhanced_sommerfeld_coefficient_mJ_per_K2_per_mol_of_atoms": 0.75, "density_g_per_cm3": 5.14, "volume_Å3_per_atom": 15.4, "magnetic_order": "none", "dimensions_of_bonding": 3, "is_polar": false, "nearest_neighbours_Å": {"Zn–Zn": 2.48, "Al–Al": 2.58, "Zn–Al": 2.75}, "neighbours": {"Zn1": "6 Zn at 2.62 Å and 6 Al at 2.91 Å [icosahedron]", "Zn2": "5 Zn (2 at 2.48, 2 at 2.51 and 1 at 2.62 Å) and 7 Al at 2.75 to 3.08 Å [icosahedron]", "Al1": "6 Zn (3 at 2.83 and 3 at 2.86 Å) and 9 Al (3 at 2.88, 3 at 3.15 and 3 at 3.17 Å)", "Al2": "12 Zn (3 at 2.91, 3 at 2.94 and 6 at 3.08 Å) and 4 Al (1 at 2.96 and 3 at 2.98 Å)", "Al3": "8 Al (1 at 2.58 and 7 at 2.96 to 3.17 Å) and 6 Zn at 2.75 Å"}, "lowest_mixture_of_other_formulas": [{"formula": "Zn", "share_of_atoms": 0.538}, {"formula": "Al", "share_of_atoms": 0.462}], "energy_above_that_mixture_meV_per_atom": 88}, "structure": {"cell": {"a": 4.992, "c": 27.823}, "sites": [["Zn", "3a", 0, 0, 0], ["Zn", "18h", 0.1655, 0.8345, 0.7451], ["Al", "6c", 0, 0, 0.1657], ["Al", "6c", 0, 0, 0.3472], ["Al", "6c", 0, 0, 0.4536]], "relaxed_in": "r²SCAN", "before_relaxation": {"source": "a calculated one from the Alexandria database", "space_group": "R-3m", "cell": {"a": 5.217, "c": 26.825}, "sites": [["Zn", "3a", 0, 0, 0], ["Zn", "18h", 0.1653, 0.8347, 0.7473], ["Al", "6c", 0, 0, 0.1664], ["Al", "6c", 0, 0, 0.3461], ["Al", "6c", 0, 0, 0.4518]]}}, "notes_on_the_results": {"notes": ["DFT reaches this structure both by itself and after a learned potential has taken the relaxation's first steps. No distortion of lower symmetry was looked for, except any that an order of spins or orbitals brings, so the crystal may be unstable against one.", "No lower state came from starting with parallel spins."]}, "run_times": {"relaxation_and_ground_state": ["The learned potential PET-MAD, first guess at the structure, which DFT may not use (13 atoms): 14 s on 4 vCPUs (AMD EPYC).", "r²SCAN single point, 5 runs (13 atoms): from 8 s (49 k-points, spin-polarised) to 17 s (196 k-points, spin-polarised, light settings) on 4 vCPUs, summing to 64 s.", "r²SCAN relaxation, 2 runs (13 atoms): 9 s (242 k-points, 6 steps) and 13 s (500 k-points, 5 steps) on 16 vCPUs (AMD EPYC).", "r²SCAN relaxation (13 atoms, 75 k-points, 6 steps): 11 s on 4 vCPUs (Intel Xeon).", "r²SCAN single point with band energies (13 atoms, 256 k-points, bands at 150 k-points): 6 s on 16 vCPUs (AMD EPYC).", "Together these used 13 vCPU-minutes."]}}